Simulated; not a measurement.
{"formula": "C8H8N2O2S4Zn", "space_group": "P-1", "property": "relaxed structure and formation energy", "method": {"name": "r²SCAN+rVV10", "program": "dft", "known_error": "On molecular and organic crystals with hydrogen in our tests, none with a Hubbard U, it put 14 formation energies 0.1 eV per atom below their measured enthalpies, and made volumes 5% too small, on average. Its competing phases and elements may have used any of our builds. Put on one zero, their energies agreed within 0.13 meV per atom in nine of ten, but about one magnetic run in fifty ended in another state."}, "notes": ["The hull is built from a list of measured and predicted phases of these elements, in the same method. Most of those were relaxed by a learned potential and then loosely by DFT, which in a few left the potential's cell as it was.", "The formation energy leaves out zero-point energy, which matters with so much hydrogen.", "The cohesive energy is relative to free atoms, and not to free molecules.", "An organic compound can lie far above the hull and still keep, since its bonds change only over high barriers.", "The groups are judged by their atoms' distances, and leave out bonds to metals.", "A label such as N1 counts that element's sites, in the structure's order.", "The formation energy is relative to N₂ molecules, H₂ molecules, hcp Zn, graphite, O₂ molecules and orthorhombic S₈.", "Our list of phases has no other structure of this formula, so none was compared.", "In a crystal of molecules, the gap in r²SCAN+rVV10 was typically 35 to 45% narrower than by G₀W₀ in our tests."], "structure": {"cell": {"a": 7.475, "b": 7.546, "c": 11.647, "alpha": 103.56, "beta": 96.14, "gamma": 107.02}, "sites": [["N", "2i", 0.1174, 0.2689, 0.0161], ["N", "2i", 0.238, 0.465, 0.4829], ["H", "2i", 0.0096, 0.9785, 0.7386], ["H", "2i", 0.0565, 0.1551, 0.5706], ["H", "2i", 0.2435, 0.1101, 0.5005], ["H", "2i", 0.2751, 0.1776, 0.6598], ["H", "2i", 0.383, 0.0902, 0.8341], ["H", "2i", 0.4282, 0.149, 0.9937], ["H", "2i", 0.4626, 0.5548, 0.7619], ["H", "2i", 0.4581, 0.335, 0.9233], ["Zn", "2i", 0.1185, 0.4637, 0.2492], ["C", "2i", 0.0147, 0.0705, 0.826], ["C", "2i", 0.0689, 0.7506, 0.9932], ["C", "2i", 0.1685, 0.1709, 0.9149], ["C", "2i", 0.2112, 0.1999, 0.5782], ["C", "2i", 0.2863, 0.4058, 0.5829], ["C", "2i", 0.3128, 0.6554, 0.4949], ["C", "2i", 0.3706, 0.187, 0.9161], ["C", "2i", 0.4011, 0.5571, 0.6743], ["O", "2i", 0.129, 0.339, 0.382], ["O", "2i", 0.2455, 0.3736, 0.1153], ["S", "2i", 0.1661, 0.648, 0.8808], ["S", "2i", 0.1905, 0.8988, 0.132], ["S", "2i", 0.2827, 0.7577, 0.3816], ["S", "2i", 0.4467, 0.7708, 0.6364]], "relaxed_in": "r²SCAN+rVV10", "before_relaxation": {"source": "a measured one from the Crystallography Open Database", "space_group": "P-1", "cell": {"a": 7.622, "b": 7.695, "c": 11.779, "alpha": 105.15, "beta": 96.21, "gamma": 106.59}, "sites": [["N", "2i", 0.1223, 0.2684, 0.0157], ["N", "2i", 0.2414, 0.4745, 0.4818], ["H", "2i", 0.0286, 0.9898, 0.7503], ["H", "2i", 0.0694, 0.1772, 0.5624], ["H", "2i", 0.24, 0.1346, 0.5056], ["H", "2i", 0.2557, 0.1944, 0.648], ["H", "2i", 0.3849, 0.0995, 0.8431], ["H", "2i", 0.4181, 0.1444, 0.9858], ["H", "2i", 0.4449, 0.5551, 0.7481], ["H", "2i", 0.447, 0.315, 0.9283], ["Zn", "2i", 0.126, 0.4685, 0.2489], ["C", "2i", 0.0237, 0.0687, 0.826], ["C", "2i", 0.0579, 0.7481, 0.9945], ["C", "2i", 0.1734, 0.168, 0.915], ["C", "2i", 0.2058, 0.2136, 0.5736], ["C", "2i", 0.2851, 0.4176, 0.5811], ["C", "2i", 0.3169, 0.6607, 0.4959], ["C", "2i", 0.3729, 0.183, 0.9183], ["C", "2i", 0.3982, 0.5652, 0.6728], ["O", "2i", 0.1326, 0.3483, 0.3792], ["O", "2i", 0.2499, 0.3745, 0.1169], ["S", "2i", 0.1546, 0.6418, 0.8835], ["S", "2i", 0.1782, 0.8981, 0.1339], ["S", "2i", 0.2898, 0.7618, 0.3844], ["S", "2i", 0.4486, 0.776, 0.6374]]}}, "values": {"formation_energy_eV_per_atom": -0.099, "energy_above_hull_meV_per_atom": 345, "cohesive_energy_eV_per_atom": 4.48, "band_gap_eV": 3.06, "gap_is_direct": false, "least_direct_gap_eV": 3.11, "density_g_per_cm3": 1.98, "volume_Å3_per_atom": 11.99, "magnetic_order": "none", "covalent_groups_of_non_metals_per_formula_unit": {"C4H4NOS2": 2}, "dimensions_of_bonding": 0, "is_polar": false, "nearest_neighbours_Å": {"H–C": 1.08, "N–O": 1.33, "C–C": 1.35, "N–C": 1.35, "C–S": 1.7, "Zn–O": 2.0}, "neighbours": {"N1 and N2": "1 O at 1.33 Å and 2 C at 1.35 to 1.39 Å", "H1, H2, H3, H4, H5, H6, H7 and H8": "1 C at 1.08 to 1.10 Å", "Zn": "2 O at 2.00 Å (115° apart) and 2 S at 2.28 Å [ZnO₂S₂, with angles of 90, 115, 116 and 132°]", "C1 and C8": "1 H at 1.08 Å, 1 C at 1.35 to 1.36 Å and 1 S at 1.72 Å (C–C–S 111 to 112°)", "C2 and C6": "1 N at 1.35 Å and 2 S at 1.70 to 1.71 Å", "C3 and C5": "2 C at 1.35 to 1.48 Å and 1 N at 1.39 Å", "C4 and C7": "3 H at 1.09 to 1.10 Å and 1 C at 1.47 to 1.48 Å", "O1 and O2": "1 N at 1.33 Å and 1 Zn at 2.00 Å (N–O–Zn 111°)", "S1 and S3": "1 C at 1.70 Å and 1 Zn at 2.28 Å (C–S–Zn 91 to 92°)", "S2 and S4": "2 C at 1.71 to 1.72 Å (92° apart)"}, "lowest_mixture_of_other_formulas": [{"formula": "C", "share_of_atoms": 0.32}, {"formula": "(NH4)2S5", "space_group": "P2_1/c", "share_of_atoms": 0.3, "formation_energy_eV_per_atom": -0.3, "structure_is_from": "the Materials Project"}, {"formula": "(NH4)2SO4", "space_group": "Pna2_1", "share_of_atoms": 0.3, "formation_energy_eV_per_atom": -0.92, "structure_is_from": "the Materials Project"}, {"formula": "ZnS", "space_group": "F-43m", "share_of_atoms": 0.08, "formation_energy_eV_per_atom": -0.973, "structure_is_from": "the Materials Project"}], "energy_above_that_mixture_meV_per_atom": 345}, "measured": ["Measured at 180 K: a = 7.622 Å, b = 7.695 Å, c = 11.779 Å, α = 105.15°, β = 96.21° and γ = 106.59° (Bond and Jones, Journal of the Chemical Society, Dalton Transactions, 2001; COD 7010826). The relaxed volume is 4.3% smaller. In the measured cell, the relaxed fractional coordinates put every atom but H within 0.15 Å of its measured place, and every H within 0.28 Å. A measured place of H is often rough, above all where it was found with X-rays, which hardly see H and put it too near the atom that it is bonded to."], "notes_on_the_results": {"notes": ["DFT reaches this structure both by itself and after a learned potential has taken the relaxation's first steps. No distortion of lower symmetry was looked for, except any that an order of spins or orbitals brings, so the crystal may be unstable against one.", "The strongest bonds, judged by their lengths, form separate ZnC₈O₂N₂H₈S₄ groups, and the shortest contact between those is H–O at 2.32 Å. Between atoms other than H it is C–S at 3.19 Å.", "No moments survive from a start with parallel spins.", "The band gap is indirect, from a point near k = (−0.57, 0.33, 0.42) to Γ. The least direct gap lies at a point near k = (−0.44, 0.32, 0.22). Here k is in the reciprocal axes of the conventional cell."]}, "run_times": {"relaxation_and_ground_state": ["The learned potential PET-MAD, first guess at the structure, which DFT may not use (50 atoms): 36 s on 4 vCPUs (AMD EPYC).", "r²SCAN+rVV10 single point, 2 runs (50 atoms, 18 k-points, spin-polarised): 13 to 15 s each on 16 vCPUs (AMD EPYC).", "r²SCAN+rVV10 relaxation, 5 runs (50 atoms): from 12 s (18 k-points, 2 steps) to 34 s (18 k-points, 13 steps) on 16 vCPUs (AMD EPYC), summing to 1.8 min.", "r²SCAN+rVV10 single point with band energies, 3 runs (50 atoms, 18 k-points): from 15 s (bands at 30 k-points) to 41 s (bands at 83 k-points) on 16 vCPUs (AMD EPYC), summing to 82 s.", "Together these used 61 vCPU-minutes."]}}